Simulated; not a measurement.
{"formula": "Nb2Se2ICl", "space_group": "Imm2", "property": "Bader charges", "method": {"name": "r²SCAN+rVV10, with Bader's analysis of the density", "program": "our DFT code", "known_error": "In our tests on over 100 crystals, our DFT code's and VASP's mean charges of an element differed by 0.01 e in the median, and by about 0.3 e at most, in perchlorates, where our DFT code's match a calculation with all the electrons."}, "notes": ["Sites are numbered by element in the order of the structure's list, and are given only where an element's atoms differ by 0.05 e or more.", "A Bader charge is not an oxidation state: in a salt it's usually smaller, and in an alloy it also counts how the atoms share the space.", "Our own script averages the atoms' charges, and gives any maximum of the density on a bond between two like atoms of a non-metal or metalloid to those atoms.", "The values leave out spin–orbit coupling."], "caution": "The crystal's structure or ground state is in some doubt; see the notes after the results.", "values": {"mean_charges_e": {"Nb": 1.37, "Se": -0.78, "I": -0.48, "Cl": -0.7}, "charges_of_unlike_sites_e": {"Nb1": 1.47, "Nb2": 1.27}, "mean_basin_volumes_Å3": {"Nb": 14.6, "Se": 27.1, "I": 35.6, "Cl": 26.1}}, "structure": {"cell": {"a": 7.565, "b": 7.461, "c": 10.286}, "sites": [["Nb", "4c", 0.2215, 0, 0], ["Nb", "4d", 0, 0.186, 0.1947], ["Se", "4c", 0.2766, 0, 0.2399], ["Se", "4d", 0, 0.2441, 0.953], ["I", "4c", 0.2536, 0, 0.7087], ["Cl", "4d", 0, 0.2781, 0.4606]], "relaxed_in": "r²SCAN+rVV10", "starting_structure": "a calculated one, made by putting other elements into a structure from the Materials Project or the Crystallography Open Database and relaxing it with the learned potential PET-OMat"}, "ground_state": {"method": "r²SCAN+rVV10", "program": "our DFT code", "energy_above_hull_meV_per_atom": 33, "magnetic_order": "none", "kind_of_order_is_decided_in_this_method": false}, "notes_on_the_results": {"notes": ["The remaining notes are on the crystal's structure and ground state.", "A rougher run with a net moment of 2 μB held in the primitive cell lay 12.0 meV per atom lower, so a state with moments probably lies lower.", "In r²SCAN+rVV10, a gap as narrow as this crystal's is often half the real one, or less."]}, "run_times": {"this_property": ["Our DFT code, r²SCAN+rVV10 single point with Bader charges (12 atoms, 128 k-points): 60 s on 4 vCPUs (Intel Xeon)."]}}